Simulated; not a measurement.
{"formula": "SrZr(PO4)2", "space_group": "P-1", "property": "point defect", "of": {"defect": "interstitial O"}, "method": {"name": "HSE06 supercell at one k-point, with the atoms held where r²SCAN left them after a search in PBEsol, and corrected for its size", "program": "VASP 6.6.1, with our DFT code for the band gap and the permittivities, and pydefect 0.10.1 for the correction"}, "notes": ["Charges from +2 to −2 were calculated, in a supercell of 96 atoms whose images lie 10.8 Å apart. There, at one mean-value k-point, away from Γ, VASP relaxed 16 defect structures with PBEsol, and then, with r²SCAN, the best at each charge that the defect held. A relaxation stops, often at its first step in the second functional, once it is predicted to gain under 4 meV more in the first or 8 meV in the second, and that gain is counted. One that runs out of steps may have up to 50 meV left. The size correction (after Kumagai and Oba) uses a static permittivity of 8.6 to 11.8 by axis.", "Each charge's spin was chosen at a k-point that splits degenerate levels, and in PBEsol unless another came close there, so a higher one may be the true one. Only its likeliest places were calculated, so a lower one may have been missed. Only the nearest neighbours are listed, so longer bonds may be left out.", "The remaining notes are on the crystal's structure and ground state.", "The gap in r²SCAN is typically 20 to 30% too narrow, by our tests."], "caution": "Some of these results are doubtful; see the notes after them.", "values": {"host_band_gap_eV": 6.1, "stable_charges": [2, 1, 0, -2], "transition_levels": [{"charges": "+2/+1", "above_valence_band_eV": 0.33, "below_conduction_band_eV": 5.77}, {"charges": "+1/0", "above_valence_band_eV": 1.7, "below_conduction_band_eV": 4.4}, {"charges": "0/-2", "above_valence_band_eV": 3.3, "below_conduction_band_eV": 2.79}]}, "structure": {"cell": {"a": 5.143, "b": 7.753, "c": 7.911, "alpha": 92.6, "beta": 95.97, "gamma": 90.35}, "sites": [["Sr", "2i", 0.1988, 0.0241, 0.2705], ["Zr", "2i", 0.1614, 0.5268, 0.2224], ["P", "2i", 0.2847, 0.2492, 0.872], ["P", "2i", 0.2995, 0.7098, 0.6251], ["O", "2i", 0.0617, 0.6858, 0.7281], ["O", "2i", 0.0878, 0.2574, 0.7091], ["O", "2i", 0.192, 0.4175, 0.9663], ["O", "2i", 0.2387, 0.0872, 0.961], ["O", "2i", 0.2697, 0.5803, 0.4732], ["O", "2i", 0.3105, 0.8971, 0.5778], ["O", "2i", 0.4301, 0.7266, 0.1679], ["O", "2i", 0.4518, 0.3335, 0.2594]], "relaxed_in": "r²SCAN", "starting_structure": "a calculated one from the Materials Project"}, "ground_state": {"method": "r²SCAN", "program": "our DFT code", "energy_above_hull_meV_per_atom": 5, "magnetic_order": "none"}, "notes_on_the_results": {"notes": ["VASP then ran HSE06 on five of the defect's structures and on the perfect cell, with the atoms held. Those are the states that were stable in r²SCAN or might become so, and the hybrid hasn't tested any other charge. The valence-band top is the perfect cell's highest level, moved by r²SCAN's step from its k-point to the true top, and the gap of 6.1 eV is HSE06's by our DFT code.", "As the Fermi level rises through the gap, the defect's charge goes from +2 to +1, then 0, then −2. (+2/+1) lies 0.33 eV above the valence-band top and 5.77 eV below the conduction-band bottom. (+1/0) lies 1.70 eV above the valence-band top and 4.40 eV below the conduction-band bottom. (0/−2) lies 3.30 eV above the valence-band top and 2.79 eV below the conduction-band bottom. It takes more than one electron at once (negative U), and there the charge −1 lies 0.39 eV higher.", "Counting from the valence-band top, the study from r²SCAN's energies, in the same gap, has (+2/+1) at 0.30 eV; (+1/0) at 1.64 eV; (0/−2) at 3.26 eV.", "At a charge of −2, it has 1 P at 1.73 Å, 1 Zr at 2.16 Å and 1 Sr at 2.60 Å. At a charge of 0, it has 1 O at 1.52 Å. At a charge of +1, with one unpaired electron and 68% of the atoms' spin on one O, it has 1 O at 1.36 Å. At a charge of +2, it has 2 O at 1.44 to 1.53 Å.", "At a charge of +1, HSE06 leaves a force of 1.4 eV/Å, net of any in the perfect cell, on an atom, so that state might gain up to some tenths of an eV by relaxing.", "In the study in r²SCAN, the last hole at a charge of +2 is bound hardly more deeply, if at all, than one that traps itself in the perfect crystal, which gains 1.15 eV with its self-interaction avoided. So it may belong or pass to the host, and that charge may not be stable. HSE06 often makes so wide a gap too narrow, by a few tenths of an eV or, in the widest, by over 2 eV, so levels may lie further from one edge or both than is given, and one just inside the true gap may be missed."], "on_the_method": {"known_error": "This sort of defect wasn't checked systematically, but donors' levels deeper than 0.1 eV were 0.3 eV from measured ones on average, and anion vacancies' 0.5 eV."}}, "run_times": {"this_property": ["Our DFT code, r²SCAN single point (24 atoms, 36 k-points): 18 s on 4 vCPUs (Intel Xeon).", "Our DFT code, HSE06 single point with band energies (24 atoms, 16 k-points, bands at 2 k-points): 95 s on 16 vCPUs (AMD EPYC).", "Our DFT code, r²SCAN single point with band energies (24 atoms, 64 k-points, bands at 4 k-points): 11 s on 16 vCPUs (AMD EPYC).", "Our DFT code, r²SCAN DFPT Γ-point phonons, permittivity and Born charges with their ground state (24 atoms, 36 k-points, further k-points of its own for the field's response): 63 s on 16 vCPUs (AMD EPYC).", "pydefect, finite-size charge corrections, 19 runs: 2 to 3 s each on 4 vCPUs (AMD EPYC), summing to 50 s.", "Its runs, timed or not, include those on the perfect crystal, and the semilocal search for the defect's structures."]}}